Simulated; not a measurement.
{"formula": "NaMoTeO6", "space_group": "P-31c", "property": "magnetic ordering temperature, exchange couplings and magnons", "method": {"name": "r²SCAN linear response, with a classical Monte Carlo", "program": "The DFT code and UppASD 6.0.2", "known_error": "On insulators it came within a fifth of the measured ordering temperature for 10 of 16 in our first test, but within a quarter for only 3 of 11 in a second, where it gave 0.5 to 5 times the measured one."}, "notes": ["These values belong to the calculated collinear order, which may well not be the real one, and another order would have others.", "The spins are turned slightly, with all the electrons free to relax, and the energy is mapped on E = −Σ J e·e over pairs of unit vectors, so a positive J favours parallel spins.", "The response is on a k-mesh of 72 points, with 372 empty bands and a smearing of 0.05 eV.", "The model leaves out anisotropy, which can hold a collinear order against a small gain.", "The Curie–Weiss temperature is much rougher than an ordering temperature, and can have the wrong sign where couplings compete.", "A coupling's neighbours are the number of such pairs that an atom of its first site has, on average.", "With the same couplings, quantum spins S would have mean-field and Curie–Weiss temperatures (S + 1)/S times as large as these classical ones.", "The values leave out spin–orbit coupling.", "The remaining notes are on the crystal's structure and ground state.", "r²SCAN can choose the wrong magnetic order, or give one to a crystal that really has none."], "caution": "Some of these results are doubtful; see the notes after them.", "values": {"neel_temperature_K": null, "mean_field_temperature_K": null, "curie_weiss_temperature_K": -136, "model_keeps_the_order": false, "magnon_bandwidth_meV": null, "mean_spins_with_what_they_induce_μB": {"Mo": 0.81}, "chief_couplings": [{"pair": "Mo–Mo", "distance_Å": 5.26, "neighbours": 4, "spins": "opposed", "J_meV": -6.78}, {"pair": "Mo–Mo", "distance_Å": 5.26, "neighbours": 2, "spins": "parallel", "J_meV": -5.05}, {"pair": "Mo–Mo", "distance_Å": 5.93, "neighbours": 6, "spins": "half opposed", "J_meV": {"from": 0.0, "to": 0.04}}, {"pair": "Mo–Mo", "distance_Å": 9.12, "neighbours": 2, "spins": "parallel", "J_meV": 0.65}, {"pair": "Mo–Mo", "distance_Å": 9.12, "neighbours": 4, "spins": "opposed", "J_meV": -0.02}, {"pair": "Mo–Mo", "distance_Å": 10.53, "neighbours": 2, "spins": "parallel", "J_meV": 0.42}, {"pair": "Mo–Mo", "distance_Å": 10.53, "neighbours": 4, "spins": "parallel", "J_meV": 0.27}]}, "structure": {"cell": {"a": 5.264, "c": 10.179}, "sites": [["Na", "2b", 0, 0, 0], ["Mo", "2c", "1/3", "2/3", 0.25], ["Te", "2d", "2/3", "1/3", 0.25], ["O", "12i", 0.0022, 0.3907, 0.6434]], "relaxed_in": "r²SCAN", "starting_structure": "a calculated one from the Alexandria database"}, "ground_state": {"method": "r²SCAN", "program": "dft", "energy_above_hull_meV_per_atom": 113, "magnetic_order": "antiferromagnetic", "kind_of_order_is_decided_in_this_method": false}, "notes_on_the_results": {"notes": ["In this calculation it is an insulator.", "All of one atom's couplings add up to: Mo +19.1 meV. In such a sum each counts as positive where it favours this order. The model fades them out between 7 and 14 Å, and each sum is of the faded ones, though the chief couplings are given whole. Pairs that the crystal's symmetry relates have different couplings in this order, which no Heisenberg model on a rigid lattice would give. The couplings are therefore averaged, and then add up to: Mo +13.0 meV. In the model, parallel spins lie 24 meV per spin above this order, with the structure held.", "Cooled in UppASD, the model ends in a spiral or canted state, 3.0 meV per spin below this order. That gain is 31.8% of the cooled state's energy. In that state the Mo–Mo pairs at 5.26 Å that are parallel in this order have a mean cosine of −0.50, and the Mo–Mo pairs at 5.26 Å that are opposed in this order have a mean cosine of −0.50. That is for the averaged couplings. With those that were calculated, a small turn lowers this order's energy.", "In a classical Monte Carlo (UppASD) the cooled state orders at 26 K, against 74 K in mean field. Since that state isn't the collinear order that was calculated, neither of its temperatures is given as a value. Couplings from small turns may not hold so far from the calculated order, so they suggest only that turning some spins would lower it. In one direction its order has next to no stiffness, since its layers or chains are hardly coupled or since couplings cancel, and a lone layer or chain of such spins never quite orders. So the Monte Carlo's figure is only an estimate: the temperature at which the order spreads across the finite sample that was simulated, or across one of its layers. Whether and where the real crystal orders would depend on its anisotropy and on quantum fluctuations, which are left out.", "In our tests this response put near neighbours' couplings up to about 4 meV too far in favour of the order that it started from. With couplings as weak as these, that can decide whether the order is stable, and raise its temperature and its magnons' energies and speeds.", "The remaining notes are on the crystal's structure and ground state.", "The magnetic order is undecided, since the states that were compared may fill their orbitals differently.", "In its magnetic order, a distortion shifts atoms by up to 0.02 Å, which is averaged out in the structure that is given.", "Without a U, the gap in r²SCAN of a compound with moments on an open d shell can be several times too narrow."]}, "run_times": {"this_property": ["r²SCAN single point (36 atoms, 45 k-points, spin-polarised, light settings): 19 s on 16 vCPUs (Intel Xeon).", "r²SCAN single point with exchange couplings (36 atoms, 72 k-points, spin-polarised): 21 min on 32 vCPUs (Intel Xeon).", "UppASD, classical Heisenberg Monte Carlo temperature scan with the model's ground state (4 spins and 196 couplings per cell, supercells of some thousands of spins): 64 s on 16 vCPUs (Intel Xeon).", "Together these used 12 vCPU-hours."]}}